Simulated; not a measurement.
{"formula": "Ti2Ni2Ga", "space_group": "P4_2/mnm", "property": "relaxed structure and formation energy", "method": {"name": "r²SCAN", "program": "dft", "known_error": "On alloys and other crystals with few anions or none in our tests, it missed measured formation enthalpies by 0.05 eV per atom and volumes by 1.5% on average. Its competing phases and elements may have used any of our builds. Put on one zero, their energies agreed within 0.13 meV per atom in nine of ten, but about one magnetic run in fifty ended in another state."}, "notes": ["A learned potential took the relaxation's first steps, and DFT finished it. No distortion of lower symmetry was looked for, except any that an order of spins or orbitals brings, so the crystal may be unstable against one.", "The hull is built from a list of measured and predicted phases of these elements, in the same method. Most of those were relaxed by a learned potential and then loosely by DFT, which in a few left the potential's cell as it was.", "In our tests the cohesive energies of 22 transition metals missed by 0.4 eV per atom on average, and a compound carries its elements' errors in proportion.", "The states at the Fermi level are averaged over about 0.1 eV.", "A label such as Ti1 counts that element's sites, in the structure's order.", "The formation energy is relative to ω-Ti (lower in r²SCAN than its usual form), ferromagnetic fcc Ni and α-Ga.", "Our list of phases has no other structure of this formula, so none was compared."], "values": {"formation_energy_eV_per_atom": -0.515, "energy_above_hull_meV_per_atom": 0, "cohesive_energy_eV_per_atom": 4.82, "band_gap_eV": 0.0, "states_at_fermi_level_per_eV_per_atom": 0.68, "unenhanced_sommerfeld_coefficient_mJ_per_K2_per_mol_of_atoms": 1.6, "density_g_per_cm3": 6.89, "volume_Å3_per_atom": 13.63, "magnetic_order": "none", "dimensions_of_bonding": 3, "is_polar": false, "nearest_neighbours_Å": {"Ni–Ni": 2.42, "Ti–Ni": 2.42, "Ni–Ga": 2.62}, "neighbours": {"Ti1": "6 Ni (2 at 2.42 and 4 at 2.58 Å), 5 Ti (1 at 2.93, 2 at 3.10 and 2 at 3.29 Å) and 4 Ga at 2.95 Å", "Ti2": "6 Ni (2 at 2.47 and 4 at 2.51 Å), 4 Ga at 2.87 Å and 4 Ti (2 at 3.10 and 2 at 3.29 Å)", "Ni": "2 Ni at 2.42 and 2.67 Å, 6 Ti at 2.42 to 2.58 Å and 2 Ga at 2.62 Å", "Ga": "4 Ni at 2.62 Å, 8 Ti (4 at 2.87 and 4 at 2.95 Å) and 2 Ga at 3.08 Å"}, "lowest_mixture_of_other_formulas": [{"formula": "TiNiGa", "space_group": "P-62m", "share_of_atoms": 0.6, "formation_energy_eV_per_atom": -0.58, "structure_is_from": "the Materials Project"}, {"formula": "TiNi", "space_group": "Cmcm", "share_of_atoms": 0.4, "formation_energy_eV_per_atom": -0.4, "structure_is_from": "the Materials Project"}], "energy_above_that_mixture_meV_per_atom": -7}, "structure": {"cell": {"a": 6.648, "c": 6.168}, "sites": [["Ti", "4f", 0.1559, 0.1559, 0], ["Ti", "4g", 0.3139, 0.6861, 0], ["Ni", "8j", 0.3712, 0.3712, 0.2164], ["Ga", "4d", 0, 0.5, 0.25]], "relaxed_in": "r²SCAN", "before_relaxation": {"source": "a guess, made by putting other elements into another crystal's structure, and relaxing or resizing it with learned potentials", "space_group": "P4_2/mnm", "cell": {"a": 6.689, "c": 6.083}, "sites": [["Ti", "4f", 0.1582, 0.1582, 0], ["Ti", "4g", 0.312, 0.688, 0], ["Ni", "8j", 0.3725, 0.3725, 0.2188], ["Ga", "4d", 0, 0.5, 0.25]]}}, "notes_on_the_results": {"notes": ["The relaxed crystal is itself among the listed phases, one built by analogy with a form of Ti₂Ni₂In.", "No lower state came from starting with parallel or opposed spins."]}, "run_times": {"relaxation_and_ground_state": ["The learned potential PET-OMat, first guess at the structure, which DFT may not use (20 atoms): 9 s on 4 vCPUs (AMD EPYC).", "r²SCAN single point, 6 runs (20 atoms): from 28 s (36 k-points, spin-polarised) to 69 s (128 k-points, spin-polarised, light settings) on 4 vCPUs (Intel Xeon), summing to 4.4 min.", "r²SCAN single point, 5 runs (20 atoms): from 8 s (320 k-points) to 27 s (128 k-points, spin-polarised, light settings) on 16 vCPUs, summing to 92 s.", "r²SCAN relaxation (20 atoms, 128 k-points, 5 steps): 11 s on 16 vCPUs (AMD EPYC).", "r²SCAN single point with band energies (20 atoms, 180 k-points, bands at 90 k-points): 22 s on 16 vCPUs (Intel Xeon).", "Together these used 52 vCPU-minutes."]}}